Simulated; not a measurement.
{"property": "binding of a point defect to a dislocation", "host": "BAs", "host_structure": "zinc-blende", "dislocation": "30° Shockley partial", "burgers_vector": "1/6⟨112⟩, 1.95 Å long", "line": "⟨110⟩", "glide_plane": "{111}", "core": "As core", "form": "glide set, with its core atoms paired along the line", "defect": "C in place of As", "series": ["Substitutes for As, and its vacancy, at the 30° Shockley partial (As core) in BAs, by defect", "C in place of As at the dislocations of BAs, by dislocation"], "definition": "The defect's energy in the perfect crystal less that at its best place found at the core, each over the same cell without it, so that a positive value means attraction. The defect is defined by the atoms added and removed, and may take any shape. The main value has the Fermi level at the middle of each method's own gap, and on each side the charge that HSE06 makes stable there, among those found. The cores' own bands keep their filling.", "cell": "A periodic cell of 576 atoms, 13.5 Å long along the line, has two straight dislocations of opposite sign, joined by a ribbon of intrinsic stacking fault. Each lies 16 Å from the nearest other, and the cell was strained to cancel its mean stress, except along the line. The two cores are chemically unlike, and can carry opposite charges, which shifts each one's electrostatic potential. One dislocation takes the defect.", "method": "Plane-wave PAW DFT in our DFT code, at 0 K, with no vibrations or spin–orbit coupling. Every run has a cutoff of 330 eV (the middle of its fade, and below the program's default for many elements), with our DFT code's larger frozen core for As, and Gaussian smearing of 0.01 eV. r²SCAN relaxed the structures, at its own lattice. The values in HSE06 and a dielectric-dependent r²SCAN hybrid (10.7% exact exchange, which is 1/ε∞ in r²SCAN) are single points on those. Each supercell's energy follows our DFT code's search for lower electronic states, magnetic ones included. The reference is a perfect supercell of 576 atoms with the same length along the line. Forces are under 0.02 eV/Å, at the k-point (¼, ¼, ¼). Charged cells have Kumagai and Oba's correction, with r²SCAN's static permittivity (a mean of 9.4), and the two cells are aligned by the potential at the atoms farthest from the cores. A charge counts only where our own test finds its carriers bound to the defect, and not spread through the cell or along a core. A carrier that only a hybrid's own relaxation would trap is missed.", "search": "At the core the learned potential PET-MAD made 62 relaxations, from unlike sites and from random leaps. At each charge of the main search another learned potential relaxed 42 starts. DFT relaxed 14 structures: the lowest of those and some sites picked for their strain or bonding, and at other charges its own lowest and some with a bond opened. The perfect crystal was searched likewise, with 3 in DFT.", "known_errors": "This kind of calculation missed its small check against measurements. In Si, r²SCAN binds neutral O 44% and neutral B 90% more strongly than measured, and neutral Au 53% more weakly, though measurements average over sites. A weaker check of sites, mostly against images of nitride alloys, passed with 9 of 10: in eight cases in GaN, AlN and diamond (four from one experiment) r²SCAN puts the solute on the observed side of the core, as its size alone would, and in GaN it picks the dislocation that gathers more Al, but not the one that gathers more Mg. Binding energies in other hosts, and the charge levels, are unchecked. In 15 repeats, a cell with 1.8 times the atoms changed r²SCAN's binding by 0.025 eV (3%) on average, and by up to 0.08 eV (20%) for a charged dopant in GaAs. In 5, a longer line changed it by 0.016 eV (1%) on average. In 29 random cases, two searches from different seeds, one twice as wide and neither with exchanges of atoms, gave main values within 0.05 eV in 25. For a vacancy and an interstitial in SiC they differed by 0.6 and 0.7 eV (19 and 66%). In 6 cases the energy at some charge differed by over 0.1 eV, so the other charges and the levels are less sure. On 67 bindings in 14 semiconductors, r²SCAN in VASP differed by 0.024 eV (2%) on average, and at most by 0.18 eV (43%), for Cu in InP. That leaves out five in which VASP ended in another spin state, and those in which it gave no value. In 58 tests of r²SCAN, PBEsol and RPBE on small cells, these settings gave forces within 0.5% of those at 600 eV with the default cores.", "doubts": ["A charged defect's binding here includes the electrostatic potential of a charged line, which depends on the distance to the other core, and in a real crystal on its screening.", "Some of these results are doubtful; see the notes after them."], "charge": {"at_the_core": -1, "in_the_perfect_crystal": -1}, "binding_energy_eV": {"r²SCAN": 0.85, "HSE06": 0.89, "dielectric-dependent r²SCAN hybrid": 0.88}, "agreement": "All find attraction. They span 0.04 eV, or 5% of their mean size.", "by_charge": {"+1": {"r²SCAN at the core": "leaves holes in a band", "r²SCAN in the perfect crystal": "leaves holes in a band"}, "0": {"r²SCAN at the core": "leaves holes in a band", "r²SCAN in the perfect crystal": "leaves holes in a band"}, "−1": {"r²SCAN at the core": "4 B at 1.68–1.73 Å, 0.0 μB", "r²SCAN in the perfect crystal": "4 B at 1.72 Å, 0.0 μB", "binding_eV": {"r²SCAN": 0.85, "HSE06": 0.89}}}, "charge_levels": {"about": "Transitions between the charges that count, in eV above the perfect crystal's valence edge, so with no shallow, hydrogen-like ones. HSE06 has only the charges that r²SCAN makes stable in or near its gap, at the core or in the crystal. The core's are given only within the window in which the clean core stays neutral, as judged by the clean array's bands and by opening a bond to trap two carriers.", "r²SCAN": {"crystal's_gap": 1.4, "in_the_perfect_crystal": "none found", "window": [0.11, 0.7], "at_the_core": "none found", "binding_eV_with_the_Fermi_level_at_the_window's_ends": [0.85, 0.85]}, "HSE06": {"crystal's_gap": 1.84, "in_the_perfect_crystal": "none found", "window": [0.12, 1.16], "at_the_core": "none found", "binding_eV_with_the_Fermi_level_at_the_window's_ends": [0.89, 0.89]}}, "by_place": {"about": "r²SCAN's binding at each unlike place that it relaxed, with the charge −1 there and in the perfect crystal.", "columns": ["x from the core's middle (Å)", "y", "the clean site's volume (% over the crystal's)", "nearest atoms", "binding (eV)"], "rows": [[0.9, -3.6, -4.6, "4 B at 1.68–1.73 Å", 0.85], [0.0, -0.9, 12.8, "3 B at 1.62–1.65 Å", 0.63], [-2.0, -3.5, -3.2, "4 B at 1.67–1.76 Å", 0.63], [0.0, -0.9, 12.2, "3 B at 1.62–1.65 Å", 0.62], [-9.4, 7.7, 0.0, "4 B at 1.72–1.73 Å", -0.03, "between the dislocations"]]}, "structures_in_r²SCAN": {"about": "Of the main states. Atoms are given in Å from the guest, with z along the line, and at the core y normal to {111}. The crystal's nearest neighbours are 2.07 Å apart. A Löwdin charge depends on its basis, and suits only a comparison of the two places.", "clean_core": {"period_ang": 6.77, "in_6.77_ang_of_line": {"rings_of_3_4_5_or_7_atoms": {"5": 3}, "atoms_without_their_four_usual_neighbours": {"As bonded to 1 As and 3 B": 2}}, "shortest_and_longest_bonds_ang": {"B–As": [2.01, 2.19], "As–As": [2.6, 2.6]}, "least_and_greatest_bond_angle_deg": [93, 125]}, "at_the_core": {"ang_from_the_core's_middle": 3.7, "side": "the extra half-plane's (compressed)", "clean_site's_Voronoi_volume_percent_over_the_crystal's": -4.6, "clean_site's_neighbours": {"B": 4}, "electron's_potential_energy_at_the_clean_site_over_the_far_atoms'_eV": -0.18, "nearest_atoms": "4 B at 1.68–1.73 Å", "ang_off_its_site": 0.02, "host_atoms_that_moved_over_0.3_bonds": 0, "Lowdin_charge_e": -0.32, "moment_added_to_the_cell_muB": 0.0, "charge_correction_eV": 0.08, "atoms": ["C 0.00 0.00 0.00", "B -0.85 0.57 -1.33", "B 0.00 -1.68 0.01", "B 1.58 0.65 -0.11", "B -0.81 0.57 1.41", "As -0.99 2.65 -1.21", "As -0.92 2.64 1.32", "As 2.79 0.11 1.53", "As 0.94 -2.59 1.65", "As -2.86 0.05 -1.47", "As 0.95 -2.59 -1.67", "As -1.91 -2.60 0.10", "As -0.03 0.09 -3.30", "As -0.03 0.09 3.32", "As 2.80 0.12 -1.79", "As 1.81 2.81 -0.24", "As -2.84 0.06 1.81"]}, "in_the_perfect_crystal": {"nearest_atoms": "4 B at 1.72 Å", "ang_off_its_site": 0.0, "host_atoms_that_moved_over_0.3_bonds": 0, "Lowdin_charge_e": -0.32, "moment_added_to_the_cell_muB": 0.0, "charge_correction_eV": 0.08, "atoms": ["C 0.00 0.00 0.00", "B 0.00 -1.72 0.00", "B 1.62 0.57 0.00", "B -0.81 0.57 -1.41", "B -0.81 0.57 1.41", "As 0.95 -2.69 1.66", "As 0.95 -2.69 -1.66", "As 2.85 0.00 1.66", "As 2.85 0.00 -1.66", "As -1.91 -2.69 0.00", "As 1.90 2.70 0.00", "As -2.86 0.00 -1.65", "As -0.95 2.70 -1.65", "As -2.86 0.00 1.65", "As -0.95 2.70 1.65", "As 0.01 0.00 -3.31", "As 0.01 0.00 3.31"]}}, "notes_on_the_results": {"doubts": ["In r²SCAN the clean cell would itself take up charge at that Fermi level, so the neutral line isn't the true reference there."]}, "run_times": ["r²SCAN relaxation of the host alone in the dipole's cell, with a search for lower electronic states, in our DFT code (576 atoms): 33 s on one H100.", "a search of a defect's sites and shapes, with the learned potential PET-MAD, 2 runs (576 atoms): 220 to 230 s each on 16 vCPUs (AMD EPYC, Intel Xeon).", "r²SCAN relaxation of the defect in the dipole's cell, with a search for lower electronic states, in our DFT code, 14 runs (576 atoms): 21 to 48 s each on one H100.", "relaxations with a learned potential, and not DFT, 6 runs (576 atoms): 4 to 7 s each on one shared H100.", "HSE06 single point of the defect in the dipole's cell, with a search for lower electronic states, in our DFT code (576 atoms): 36 s on one H100.", "HSE06 single point of the host alone in the dipole's cell, with a search for lower electronic states, in our DFT code (576 atoms): 39 s on one H100.", "r²SCAN relaxation of carriers that the clean core traps, in the dipole's cell, with a search for lower electronic states, in our DFT code, 2 runs (576 atoms): 25 to 28 s each on one H100.", "HSE06 single point of carriers that the clean core traps, in the dipole's cell, with a search for lower electronic states, in our DFT code (576 atoms): 38 s on one H100.", "dielectric-dependent r²SCAN hybrid single point of the defect in the dipole's cell, with a search for lower electronic states, in our DFT code (576 atoms): 46 s on one H100.", "dielectric-dependent r²SCAN hybrid single point of the host alone in the dipole's cell, with a search for lower electronic states, in our DFT code (576 atoms): 48 s on one H100.", "r²SCAN relaxation of the host alone in the perfect supercell, with a search for lower electronic states, in our DFT code (576 atoms): 20 s on one H100.", "r²SCAN relaxation of the defect in the perfect supercell, with a search for lower electronic states, in our DFT code, 3 runs (576 atoms): 21 to 38 s each on one H100.", "HSE06 single point of the defect in the perfect supercell, with a search for lower electronic states, in our DFT code (576 atoms): 38 s on one H100.", "HSE06 single point of the host alone in the perfect supercell, with a search for lower electronic states, in our DFT code (576 atoms): 38 s on one H100.", "dielectric-dependent r²SCAN hybrid single point of the defect in the perfect supercell, with a search for lower electronic states, in our DFT code (576 atoms): 51 s on one H100.", "dielectric-dependent r²SCAN hybrid single point of the host alone in the perfect supercell, with a search for lower electronic states, in our DFT code (576 atoms): 47 s on one H100."]}